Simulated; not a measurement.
{"formula": "Ba4AgIn", "space_group": "P4/mmm", "property": "Bader charges", "method": {"name": "r²SCAN, with Bader's analysis of the density", "program": "our DFT code", "known_error": "In our tests on over 100 crystals, our DFT code's and VASP's mean charges of an element differed by 0.01 e in the median, and by about 0.3 e at most, in perchlorates, where our DFT code's match a calculation with all the electrons."}, "notes": ["Sites are numbered by element in the order of the structure's list, and are given only where an element's atoms differ by 0.05 e or more.", "A Bader charge is not an oxidation state: in a salt it's usually smaller, and in an alloy it also counts how the atoms share the space.", "Our own script averages the atoms' charges, and gives any maximum of the density on a bond between two like atoms of a non-metal or metalloid to those atoms.", "Electrons between the atoms, as in an electride, count as an atom's unless the density has a maximum there.", "The remaining notes are on the crystal's structure and ground state.", "r²SCAN can give a metal moments that are too large, or that the real one lacks, and can choose the wrong order."], "caution": "The crystal's structure or ground state is in some doubt; see the notes after the results.", "values": {"mean_charges_e": {"Ba": 0.79, "Ag": -1.55, "In": -1.6}, "charges_of_unlike_sites_e": {"Ba1": 0.87, "Ba2": 0.71}, "mean_basin_volumes_Å3": {"Ba": 44.4, "Ag": 47.5, "In": 54.3}}, "structure": {"cell": {"a": 4.197, "c": 15.852}, "sites": [["Ba", "2g", 0, 0, 0.368], ["Ba", "2h", 0.5, 0.5, 0.1223], ["Ag", "1a", 0, 0, 0], ["In", "1d", 0.5, 0.5, 0.5]], "relaxed_in": "r²SCAN", "starting_structure": "a calculated one from the Alexandria database"}, "ground_state": {"method": "r²SCAN", "program": "our DFT code", "energy_above_hull_meV_per_atom": 38, "magnetic_order": "ferromagnetic", "kind_of_order_is_decided_in_this_method": false}, "notes_on_the_results": {"notes": ["The remaining notes are on the crystal's structure and ground state.", "The magnetic order is undecided, since the lowest states are too close to rank with confidence."]}, "run_times": {"this_property": ["Our DFT code, r²SCAN single point with Bader charges (6 atoms, 324 k-points, spin-polarised): 1.7 min on 4 vCPUs (AMD EPYC)."]}}